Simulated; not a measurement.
{"reaction": "Al(iBu)3 + NH3 → Al(iBu)2(NH2) + isobutane", "what": "Exchange of iBu in triisobutylaluminium (TIBA) with NH3, in the gas", "ligands": {"iBu": "isobutyl", "NH2": "amido"}, "about": "Each species is calculated as one uncharged molecule in vacuum, in its lowest form found, whatever its form in a real solid, liquid or vapour. Molecules are chosen to fill series, and some have never been made.", "series": ["Exchange of X in AlX3 with NH3, in the gas", "Exchange of iBu in Al(iBu)3 with a co-reactant, in the gas"], "method": {"program": "The DFT code, in Gaussian basis sets, with all electrons and scalar relativity (X2C).", "structures": "Shapes, conformers and spins were searched with the learned potential OrbMol-v2. The lowest few of each spin were then relaxed in PBE0-D3(BJ), which also gave the harmonic vibrations. That used x2c-TZVPPall on C and H, and the energies' basis on other atoms.", "energies": "Single points on those structures, each with a search for lower electronic states, in x2c-TZVPPall (quadruple zeta from K on) with added diffuse functions, and with no counterpoise correction. Open shells are unrestricted, and so is a singlet where that lowers it. Each species has the spin that is lowest in ωB97M-V, which is the main method. ωB97M(2) is a double hybrid.", "CCSD(T)": "On restricted Hartree–Fock orbitals, in x2c-TZVPPall, plus MP2's change on going to x2c-QZVPPall with added diffuse functions. Hf to Hg instead have cc-pwCVTZ-PP and cc-pwCVQZ-PP, with core potentials. The valence is correlated, with any shells just under it, and the rest is frozen. It isn't extrapolated to a complete basis.", "thermal_terms": "An ideal gas at 1 bar, of rigid rotors with PBE0-D3(BJ)'s unscaled harmonic vibrations. The entropy of modes under about 100 cm⁻¹ is damped by Grimme's formula. Only one conformer counts, so entropies and free energies of floppy molecules are rough. All the methods share these terms, and the spin–orbit shift.", "charges_and_bond_orders": "Intrinsic charges and spin populations come from the DFT code's own form of intrinsic atomic orbitals, and bond orders are Wiberg–Mayer indices in similar orbitals.", "spin_orbit_coupling": "Only degenerate radicals' first-order lowering is counted, from their PBE0 orbitals, or for a free atom from the DFT code's built-in PBE atom."}, "check_against_measurements": "This reaction counts as unchecked, as the check had too few cases like it. On 30 measured exchange enthalpies (nearly all the mean, per ligand, of replacing all of a centre's halides, methyls or hydrides with HF or water), ωB97M-V is off by a mean of 5 kJ/mol (11%), and passes the marks that were set beforehand.", "check_of_the_search": "Of 139 random reactions that were searched again, with 2.5 times the effort and other random starts, 0 of 263 species and 2 of 32 saddles came out over 4 kJ/mol lower. The largest fall in a barrier was 41 kJ/mol (13%). The reaction enthalpies moved by a mean of 0.1 kJ/mol (0.04%). That leaves out 1 whose repeat hadn't ended.", "products_less_reactants": {"enthalpy_at_298_K_kJ_per_mol": {"ωB97M-V": -100.5, "PBE0-D3(BJ)": -97.3, "r²SCAN-D4": -104.5, "ωB97M(2)": -103.0, "CCSD(T)": -104.6}, "agreement": "The 5 values agree on its sign. They span 7 kJ/mol, or 7% of ωB97M-V's.", "its_parts_kJ_per_mol": {"ωB97M-V electronic energy": -102.5, "spin–orbit shift": 0.0, "PBE0-D3(BJ) zero-point energy": 5.7, "heating to 298 K": -3.7}, "PBE0-D3(BJ)_entropy_at_298_K_J_per_mol_K": 25, "ωB97M-V_Gibbs_energy_at_1_bar_kJ_per_mol": {"298 K": -108, "500 K": -116, "700 K": -124}, "D3(BJ)_dispersion's_part_of_PBE0's_value_kJ_per_mol": 9.1}, "barrier": {"path": "One step, in the reactant's spin, in which one molecule of the co-reactant binds to the centre, and passes a hydrogen to the leaving ligand's donor atom. No other mechanism was searched, and one may be faster. Any complex of the two reactants isn't calculated here. Where a Lewis acid meets a base such as NH3 or H2O, the barrier from their complex can be higher by 100 kJ/mol or more.", "search": "It's the lowest found in 48 tries with the learned potential OrbMol-v2, refined in PBE0-D3(BJ). Only the potential's own saddle, which lies close by, was followed downhill to both sides.", "check_against_measurements": "This kind of step is unchecked, as the check had no such case. A check on 9 measured activation energies (of β-hydride elimination from alkyls of B, Al and Ga, and of the decay of SiH4, Si2H6 and GeH4) missed its marks, as only 5 gave a saddle in PBE0. With ωB97M-V added for such saddles, 9 of the same cases give one, and ωB97M-V is off by a mean of 10 kJ/mol (6.3%), and most on Si2H6, whose saddle lies under its products. Its changes between like molecules are 83% off, and too few are clear for a verdict.", "from_the_separate_reactants_to_the_saddle_without_tunnelling": {"enthalpy_at_298_K_kJ_per_mol": {"ωB97M-V": 20.2, "PBE0-D3(BJ)": 6.7, "r²SCAN-D4": -0.6, "ωB97M(2)": 23.2, "CCSD(T)": 20.6}, "agreement": "The 5 values leave its sign open, as at least one is within 4 kJ/mol of zero. They span 24 kJ/mol, or 118% of ωB97M-V's.", "its_parts_kJ_per_mol": {"ωB97M-V electronic energy": 26.4, "spin–orbit shift": 0.0, "PBE0-D3(BJ) zero-point energy": -1.5, "heating to 298 K": -4.7}, "PBE0-D3(BJ)_entropy_at_298_K_J_per_mol_K": -149, "ωB97M-V_Gibbs_energy_at_1_bar_kJ_per_mol": {"298 K": 65, "500 K": 95, "700 K": 124}, "D3(BJ)_dispersion's_part_of_PBE0's_value_kJ_per_mol": -12.9}, "saddle_in_PBE0-D3(BJ)": {"imaginary_wavenumber_cm⁻¹": 1428, "breaking": [{"bond": "N–H", "length_Å": 1.314, "order": 0.43}, {"bond": "Al–C", "length_Å": 2.19, "order": 0.36}], "forming": [{"bond": "C–H", "length_Å": 1.443, "order": 0.36}, {"bond": "Al–N", "length_Å": 1.93, "order": 0.51}], "moving_hydrogen's_intrinsic_charge_e": 0.28, "centre's_intrinsic_charge_e": 1.1, "atoms_Å": "Al 0.000 0.000 0.000; C -4.205 0.764 0.874; C -2.886 0.004 0.818; C -2.451 -0.409 2.217; C -1.794 0.812 0.114; H -4.996 0.170 1.341; H -4.539 1.045 -0.127; H -4.090 1.684 1.455; H -3.058 -0.913 0.241; H -3.234 -0.966 2.736; H -1.560 -1.044 2.190; H -2.214 0.472 2.822; H -2.125 1.056 -0.905; H -1.696 1.784 0.619; C -1.049 -2.356 -2.036; C -0.732 -2.810 -0.617; C -0.361 -4.287 -0.601; C 0.362 -1.940 0.009; H -1.399 -1.319 -2.060; H -1.825 -2.974 -2.494; H -0.157 -2.419 -2.667; H -1.645 -2.693 -0.021; H -0.156 -4.629 0.415; H 0.541 -4.459 -1.196; H -1.159 -4.910 -1.014; H 0.553 -2.278 1.035; H 1.304 -2.125 -0.527; C 3.260 -0.463 1.580; C 2.714 0.932 1.844; C 2.992 1.354 3.280; C 1.224 1.019 1.503; H 4.327 -0.519 1.802; H 3.117 -0.766 0.541; H 2.750 -1.200 2.207; H 3.251 1.628 1.185; H 2.625 2.365 3.473; H 4.061 1.333 3.505; H 2.489 0.680 3.979; H 0.690 0.325 2.176; H 0.827 2.008 1.758; N 1.132 0.990 -1.210; H 1.368 1.151 0.073; H 1.867 0.552 -1.746; H 0.806 1.814 -1.693"}}, "rates": {"method": "Transition-state theory for this one path, with no tunnelling or recrossing, for a free precursor molecule in 100 Pa of the co-reactant. It's capped where the step or its reverse would outrun the collisions of hard spheres 5 Å across. Where the two bind by over about 90 kJ/mol, most of the precursor can be held as their complex, and reacts more slowly than this. It's the forward rate alone, in the high-pressure limit, so a small molecule at a reactor's pressure can be far slower, and a surface far faster. The rates aren't checked against measurements, and an error of 10 kJ/mol changes one 8-fold at 300 °C. The methods share their entropies, whose error can be tenfold too, and isn't in the spread.", "200 °C": {"log10_of_the_rate_per_s": {"ωB97M-V": 0.0, "PBE0-D3(BJ)": 1.5, "r²SCAN-D4": 2.3, "ωB97M(2)": -0.4, "CCSD(T)": -0.1}, "spread_across_methods_in_powers_of_ten": 2.6, "in_ωB97M-V": {"set_by": "the saddle", "ΔH_kJ_per_mol": 21, "log10_of_the_prefactor_of_exp(−ΔH/RT)_per_s": 2.3}}, "300 °C": {"log10_of_the_rate_per_s": {"ωB97M-V": 0.5, "PBE0-D3(BJ)": 1.7, "r²SCAN-D4": 2.4, "ωB97M(2)": 0.2, "CCSD(T)": 0.4}, "spread_across_methods_in_powers_of_ten": 2.2, "in_ωB97M-V": {"set_by": "the saddle", "ΔH_kJ_per_mol": 22, "log10_of_the_prefactor_of_exp(−ΔH/RT)_per_s": 2.4}}, "400 °C": {"log10_of_the_rate_per_s": {"ωB97M-V": 0.8, "PBE0-D3(BJ)": 1.9, "r²SCAN-D4": 2.4, "ωB97M(2)": 0.6, "CCSD(T)": 0.8}, "spread_across_methods_in_powers_of_ten": 1.8, "in_ωB97M-V": {"set_by": "the saddle", "ΔH_kJ_per_mol": 22, "log10_of_the_prefactor_of_exp(−ΔH/RT)_per_s": 2.6}}}, "species": [{"species": "Al(iBu)3", "name": "triisobutylaluminium (TIBA)", "formula": "C12H27Al", "spin": "singlet", "starts_relaxed": {"by the learned potential": 48, "by DFT, until clearly higher": 2}, "in_PBE0-D3(BJ)": {"bonds_to_the_centre": [{"ligand": "iBu", "count": 3, "distances_Å": {"Al–C": 1.97}, "bond_order": 0.81, "relaxed_force_constant_N_per_m": 215, "ligand's_intrinsic_charge_e": -0.36}], "angles_degrees": {"C–Al–C": [120]}, "centre's_charge_e": {"intrinsic": 1.08, "Bader": 2.28}, "dipole_moment_D": 0.19, "highest_filled_level_eV": -6.9, "orbital_gap_eV": 6.52, "zero_point_energy_kJ_per_mol": 953.1, "entropy_at_298_K_J_per_mol_K": 572, "strongest_harmonic_infrared_bands_[cm⁻¹,km/mol]": [[702, 161], [3019, 91], [3031, 95], [3085, 135], [3111, 259]], "atoms_Å": "Al 0.000 0.000 0.000; C -2.611 3.303 -1.027; C -1.334 2.544 -0.690; C -0.264 2.812 -1.739; C -1.582 1.040 -0.543; H -2.433 4.379 -1.105; H -3.377 3.141 -0.267; H -3.016 2.960 -1.984; H -0.963 2.927 0.268; H -0.072 3.880 -1.860; H 0.689 2.339 -1.475; H -0.572 2.416 -2.711; H -2.377 0.868 0.196; H -1.983 0.646 -1.486; C 0.515 -1.196 -3.051; C -0.245 -2.087 -2.078; C -0.120 -3.549 -2.486; C 0.232 -1.847 -0.643; H 0.375 -0.134 -2.823; H 0.189 -1.350 -4.082; H 1.588 -1.406 -3.006; H -1.306 -1.814 -2.138; H -0.684 -4.195 -1.810; H 0.927 -3.866 -2.450; H -0.486 -3.718 -3.502; H -0.306 -2.519 0.040; H 1.287 -2.142 -0.558; C 3.675 0.883 2.121; C 2.741 0.328 1.054; C 3.219 0.733 -0.334; C 1.291 0.767 1.275; H 4.705 0.546 1.973; H 3.359 0.576 3.119; H 3.675 1.977 2.096; H 2.783 -0.767 1.112; H 2.607 0.279 -1.122; H 4.253 0.430 -0.513; H 3.164 1.819 -0.456; H 0.974 0.492 2.291; H 1.237 1.863 1.249"}}, {"species": "NH3", "name": "ammonia", "formula": "H3N", "smiles": "N", "spin": "singlet"}, {"species": "Al(iBu)2(NH2)", "name": "amidodiisobutylaluminium", "formula": "C8H20AlN", "spin": "singlet", "starts_relaxed": {"by the learned potential": 40, "by DFT, until clearly higher": 2}, "in_PBE0-D3(BJ)": {"bonds_to_the_centre": [{"ligand": "iBu", "count": 2, "distances_Å": {"Al–C": 1.966}, "bond_order": 0.81, "relaxed_force_constant_N_per_m": 218, "ligand's_intrinsic_charge_e": -0.36}, {"ligand": "NH2", "count": 1, "distances_Å": {"Al–N": 1.776}, "bond_order": 0.99, "relaxed_force_constant_N_per_m": 375, "ligand's_intrinsic_charge_e": -0.39}], "angles_degrees": {"C–Al–C": [126], "C–Al–N": [117]}, "centre's_charge_e": {"intrinsic": 1.12, "Bader": 2.33}, "dipole_moment_D": 0.32, "highest_filled_level_eV": -6.95, "orbital_gap_eV": 6.57, "zero_point_energy_kJ_per_mol": 704.0, "entropy_at_298_K_J_per_mol_K": 497, "strongest_harmonic_infrared_bands_[cm⁻¹,km/mol]": [[412, 145], [743, 143], [805, 112], [3090, 90], [3112, 164]], "atoms_Å": "Al 0.000 0.000 0.000; C 0.276 3.284 0.427; C 1.469 2.586 -0.209; C 2.748 3.369 0.057; C 1.579 1.139 0.275; H 0.188 4.321 0.094; H -0.665 2.782 0.179; H 0.371 3.292 1.517; H 1.309 2.576 -1.294; H 3.608 2.891 -0.417; H 2.948 3.419 1.132; H 2.681 4.394 -0.318; H 1.812 1.139 1.349; H 2.445 0.657 -0.199; C -2.139 1.169 -3.607; C -0.983 1.047 -2.623; C 0.241 0.459 -3.311; C -1.370 0.224 -1.393; H -3.015 1.615 -3.132; H -1.872 1.784 -4.471; H -2.430 0.181 -3.977; H -0.724 2.060 -2.292; H 0.526 1.038 -4.192; H 1.107 0.433 -2.642; H 0.041 -0.566 -3.637; H -1.686 -0.778 -1.719; H -2.264 0.658 -0.925; N -0.214 -1.362 1.120; H 0.387 -1.570 1.900; H -0.954 -2.043 1.072"}}, {"species": "isobutane", "name": "isobutane", "formula": "C4H10", "smiles": "CC(C)C", "spin": "singlet"}], "run_times": ["search over shapes, conformers and spins, with the learned potential OrbMol-v2, 4 runs (4 to 40 atoms): 11 to 460 s each on 4 vCPUs (AMD EPYC).", "PBE0-D3(BJ) relaxations and vibrations, in the DFT code, 2 runs (30 to 40 atoms): 180 to 331 s each on 16 vCPUs (AMD EPYC).", "single points in four functionals, with PBE0's charges and bond orders, in the DFT code, 3 runs (30 to 44 atoms): 106 to 262 s each on 16 vCPUs (AMD EPYC).", "PBE0-D3(BJ) relaxations and vibrations, in the DFT code, 2 runs (4 to 14 atoms): 7 to 44 s each on 4 vCPUs (AMD EPYC).", "single points in four functionals, with PBE0's charges and bond orders, in the DFT code, 2 runs (4 to 14 atoms): 15 to 52 s each on 4 vCPUs (AMD EPYC).", "CCSD(T) in a triple-zeta basis, and MP2 in a quadruple-zeta one, in the DFT code, 3 runs (30 to 44 atoms): 31 to 97 s each on one H200.", "CCSD(T) in a triple-zeta basis, and MP2 in a quadruple-zeta one, in the DFT code (4 atoms): 3 s on 4 vCPUs (AMD EPYC).", "CCSD(T) in a triple-zeta basis, and MP2 in a quadruple-zeta one, in the DFT code (14 atoms): 26 s on 16 vCPUs (AMD EPYC).", "search for the saddle point, with the learned potential OrbMol-v2 (44 atoms): 2,286 s on 4 vCPUs (AMD EPYC).", "PBE0-D3(BJ) saddle search and vibrations, in the DFT code (44 atoms): 259 s on 16 vCPUs (AMD EPYC)."]}